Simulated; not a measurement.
{"formula": "YPt7Sn2P2", "space_group": "I4/mmm", "property": "plasma frequency and Fermi velocity", "method": {"name": "r²SCAN", "program": "The DFT code and BoltzTraP2 26.3.1", "known_error": "In our tests on 28 metals, its plasma frequencies missed the measured ones by 13% in the median and were mostly too high, most of all in the magnets Fe and FeSn, at 1.7 and 2.6 times the measured."}, "notes": ["BoltzTraP2 interpolated the bands from 4305 irreducible k-points. The sums over the Fermi surface are at 300 K, without spin–orbit coupling. The plasma frequency is Drude's, unscreened. All electrons are taken to have one mean free path λ, which isn't calculated. Correlations that make electrons heavier are left out."], "structure": {"cell": {"a": 3.912, "c": 29.921}, "sites": [["Y", "2a", 0, 0, 0], ["Pt", "2b", 0, 0, 0.5], ["Pt", "4e", 0, 0, 0.3054], ["Pt", "8g", 0, 0.5, 0.0742], ["Sn", "4e", 0, 0, 0.213], ["P", "4e", 0, 0, 0.3819]], "relaxed_in": "r²SCAN", "starting_structure": "a calculated one from the Alexandria database"}, "values": {"plasma_frequency_eV": 4.07, "rms_fermi_velocity_1e5_m_per_s": 6.48, "resistivity_times_mean_free_path_1e-16_ohm_m2": 20.9, "lowest_plasma_frequency_eV": 3.53, "highest_plasma_frequency_eV": 4.31, "resistivity_times_mean_free_path_along_best_axis_1e-16_ohm_m2": 18.3, "resistivity_times_mean_free_path_along_worst_axis_1e-16_ohm_m2": 29.2}, "ground_state": {"method": "r²SCAN", "program": "dft", "energy_above_hull_meV_per_atom": 70, "magnetic_order": "none"}, "notes_on_the_results": {"notes": ["The plasma frequency is 4.31 eV in the ab plane and 3.53 along c, with a root mean square of 4.07. On their own k-mesh, these sums have 0.29 states per eV and atom at the Fermi level.", "The resistivity times λ is 18.3 × 10⁻¹⁶ Ω m² in the ab plane and 29.2 along c, with a harmonic mean of 20.9."]}, "run_times": {"this_property": ["r²SCAN single point with band energies (12 atoms, 200 k-points, bands at 45 k-points): 14 s on 4 vCPUs (AMD EPYC).", "r²SCAN single point with band energies, 15 runs (12 atoms, 200 k-points): from 16 s (bands at 119 k-points) to 46 s (bands at 798 k-points) on 16 vCPUs, summing to 7.5 min.", "BoltzTraP2, band interpolation and Boltzmann transport, 5 runs (12 atoms, 9 bands): from 5 s (45 irreducible k-points) to 23 s (1,596 irreducible k-points) on 4 vCPUs (AMD EPYC), summing to 53 s.", "BoltzTraP2, band interpolation and Boltzmann transport (12 atoms, 9 bands, 4,305 irreducible k-points): 97 s on 32 vCPUs (AMD EPYC).", "Together these used 2.9 vCPU-hours."]}}